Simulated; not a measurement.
{"formula": "Pu2Ir3Zn", "space_group": "R-3m", "property": "plasma frequency and Fermi velocity", "method": {"name": "r²SCAN", "program": "The DFT code and BoltzTraP2 26.3.1", "known_error": "In our tests on 28 metals, its plasma frequencies missed the measured ones by 13% in the median and were mostly too high, most of all in the magnets Fe and FeSn, at 1.7 and 2.6 times the measured."}, "notes": ["BoltzTraP2 interpolated the bands from 5601 irreducible k-points. The sums over the Fermi surface are at 300 K, without spin–orbit coupling, averaged over magnetic domains. The plasma frequency is Drude's, unscreened. All electrons are taken to have one mean free path λ, which isn't calculated. Correlations that make electrons heavier are left out.", "In reality an actinide's 5f bands are much changed by spin–orbit coupling and by correlation, which are left out, so these figures are only a rough guide wherever those bands reach the Fermi level.", "These are the figures of the magnetic order that is given, and can change much with that order.", "The remaining notes are on the crystal's structure and ground state.", "A partly filled 5f shell has several states in r²SCAN, and a calculation can end in one that is up to 0.1 eV per atom above the lowest, with another gap and another ranking of the magnetic orders. In our tests, r²SCAN's volumes for metals with moments on plutonium ran from 6% too small to 10% too large.", "The ground state's moments on plutonium are the spins alone, without the orbital moments that spin–orbit coupling brings. The real moments on plutonium, and their order, may be quite different, and in many such metals they vanish.", "DFT can miss strong correlation in the 5f bands of plutonium, so the real states at the Fermi level may be quite different.", "r²SCAN can give a metal moments that are too large, or that the real one lacks, and can choose the wrong order."], "caution": "The crystal's structure or ground state is in some doubt; see the notes after the results.", "values": {"plasma_frequency_eV": 2.35, "rms_fermi_velocity_1e5_m_per_s": 1.72, "resistivity_times_mean_free_path_1e-16_ohm_m2": 17.5, "lowest_plasma_frequency_eV": 2.27, "highest_plasma_frequency_eV": 2.5, "resistivity_times_mean_free_path_along_best_axis_1e-16_ohm_m2": 16.4, "resistivity_times_mean_free_path_along_worst_axis_1e-16_ohm_m2": 18.1}, "structure": {"cell": {"a": 5.514, "c": 12.155}, "sites": [["Pu", "6c", 0, 0, 0.3748], ["Ir", "9d", 0.5, 0, 0.5], ["Zn", "3a", 0, 0, 0]], "relaxed_in": "r²SCAN", "starting_structure": "a calculated one from the Alexandria database"}, "ground_state": {"method": "r²SCAN", "program": "dft", "energy_above_hull_meV_per_atom": 2, "magnetic_order": "antiferromagnetic"}, "notes_on_the_results": {"notes": ["The plasma frequency is 2.27 eV in the ab plane and 2.50 along c, with a root mean square of 2.35. On their own k-mesh, these sums have 1.26 states per eV and atom at the Fermi level.", "The resistivity times λ is 18.1 × 10⁻¹⁶ Ω m² in the ab plane and 16.4 along c, with a harmonic mean of 17.5.", "The remaining notes are on the crystal's structure and ground state.", "In its magnetic order, a distortion strains the crystal by up to 0.4% and shifts atoms by up to 0.02 Å, which is averaged out in the structure that is given."]}, "run_times": {"this_property": ["r²SCAN single point with band energies, 26 runs (12 atoms, 420 k-points, spin-polarised): from 2.7 min (bands at 431 k-points) to 7.2 min (bands at 320 k-points) on 16 vCPUs, summing to 2.2 h.", "BoltzTraP2, band interpolation and Boltzmann transport, 4 runs (12 atoms, 24 bands): from 7 s (708 irreducible k-points) to 24 s (2,042 irreducible k-points) on 4 vCPUs (AMD EPYC), summing to 48 s.", "BoltzTraP2, band interpolation and Boltzmann transport (12 atoms, 24 bands, 5,601 irreducible k-points): 93 s on 32 vCPUs (AMD EPYC).", "Together these used 36 vCPU-hours."]}}